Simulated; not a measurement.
{"formula": "CdSe", "space_group": "P6_3mc", "property": "the electronic and static permittivities, Born charges and optical vibrations at Γ", "method": {"name": "the dielectric response, starting from the crystal as relaxed in PBE", "program": "our DFT code", "run_in": "PBE", "as_run": ["Our DFT code calculated the response to a field and the vibrations at Γ by perturbation theory in PBE, for the relaxed crystal. The k-mesh may be coarse for the vibrations. It wasn't refined further, since a small error in their forces would change the static permittivity by under 4%."], "by_quantity": ["birefringence: PBE, of the electrons alone, at long wavelengths; in size", "refractive index: PBE, of the electrons alone, at long wavelengths"], "in_general": "Perturbation theory gives the electronic permittivity and, except in most magnets, the Born charges. Where it can't take the ground state's functional, another stands in. Harmonic vibrations give the ions' part. Against measurements, r²SCAN's electronic permittivity was typically 5% off (HSE06's 2%), at worst 31% high or 66% low, and the top frequency 3%. Across 120 crystals, r²SCAN's static permittivity was typically 4% off below 20, and 21% above. Our DFT code gives the electrons' response and force constants. A repeat uses VASP. Our own scripts take slopes where runs give only forces or Berry phases, impose symmetry and sum rules, find the modes, and apply Gonze and Lee's formulas.", "caveats": ["In our tests r²SCAN's ε∞ was 7% above measurement in GaAs, but 29% in Cu₂O, whose band edge has d states."]}, "notes": ["Our DFT code calculated the response to a field and the vibrations at Γ by perturbation theory in PBE, for the relaxed crystal. The k-mesh may be coarse for the vibrations. It wasn't refined further, since a small error in their forces would change the static permittivity by under 4%."], "caution": "Some of these results are doubtful; see the notes after them.", "values": {"electronic_permittivity": 7.76, "static_permittivity": 11.6, "refractive_index": 2.785, "birefringence": 0.01, "lowest_optical_vibration_at_Γ_in_cm⁻¹": 35, "highest_vibration_at_Γ_without_the_longitudinal_shift_in_cm⁻¹": 173, "highest_vibration_at_Γ_with_the_longitudinal_shift_in_cm⁻¹": 190}, "structure": {"cell": {"a": 4.383, "c": 7.154}, "sites": [["Cd", "2b", "1/3", "2/3", 0], ["Se", "2b", "1/3", "2/3", 0.3758]], "relaxed_in": "PBE", "starting_structure": "a measured one from the Crystallography Open Database"}, "notes_on_the_results": {"notes": ["Electronic permittivity ε∞, with the ions held: 7.74 in the plane of a and b and 7.79 along c, with a mean of 7.76. Well below the gap and above the vibrations, the mean gives a refractive index of 2.785, and the birefringence is 0.010, with the higher index for a field along c. In PBE, whose gaps are usually too narrow, the least direct gap is only 0.54 eV, so the index and the figures that follow from it may be too large. In our tests r²SCAN's ε∞ was 7% above measurement in GaAs, but 29% in Cu₂O, whose band edge has d states.", "Born charges in e, as means over directions: Cd +2.27, Se −2.27. For a shift and a field along c they are +2.35 and −2.35.", "Static permittivity, with the ions free and the cell held: 11.4 in the plane of a and b and 12.0 along c, with a mean of 11.6. Of the 3.84 that the ions add to the mean, 2.43 comes from the vibration at 157 cm⁻¹ (kinetic energy 59% Se and 41% Cd) and 1.42 from that at 152 cm⁻¹ (59% Se and 41% Cd). The polar vibrations' mean frequency, weighted by what each adds and taken over inverse squares, is 155 cm⁻¹.", "Optical vibrations at Γ, without the longitudinal shift, in cm⁻¹: 35 (×2), 117, 152*, 157* (×2), 159 (×2), 173. Those marked * are infrared-active. The lowest one's kinetic energy is 66% Cd and 34% Se, and the highest one's 87% Se and 13% Cd. With the field that a long polar wave brings, the highest frequency in any direction is 190 cm⁻¹, and that vibration's kinetic energy is 59% Se and 41% Cd."], "on_the_method": {"caveats": ["In PBE, whose gaps are usually too narrow, the least direct gap is only 0.54 eV, so the index and the figures that follow from it may be too large."]}}, "run_times": {"this_calculation": ["Our DFT code, PBE DFPT Γ-point phonons, permittivity and Born charges with their ground state (4 atoms, 486 k-points, 3,240-point non-uniform k-mesh for the field's response in a reduced basis): 3.2 min on 4 vCPUs (Intel Xeon)."]}}